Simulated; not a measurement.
{"formula": "Rb2EuP4O12", "space_group": "I-4", "property": "relaxed structure and formation energy", "method": {"name": "r²SCAN", "program": "dft", "known_error": "On oxides and halides in our tests, it missed measured formation enthalpies by 0.07 eV per atom and volumes by 1% on average. Its competing phases and elements may have used any of our builds. Put on one zero, their energies agreed within 0.13 meV per atom in nine of ten, but about one magnetic run in fifty ended in another state."}, "notes": ["The hull is built from a list of measured and predicted phases of these elements, in the same method. Most of those were relaxed by a learned potential and then loosely by DFT, which in a few left the potential's cell as it was.", "A label such as O1 counts that element's sites, in the structure's order.", "The formation energy is relative to bcc Rb, distorted bcc Eu (antiferromagnetic in r²SCAN), black P (measured enthalpies usually start from red P or else from white P, which lies higher) and O₂ molecules.", "Our list of phases has no other structure of this formula, so none was compared.", "r²SCAN can make the volume of a compound of divalent Eu 5% too small.", "r²SCAN can choose the wrong magnetic order, or give one to a crystal that really has none."], "caution": "Some of these results are doubtful; see the notes after them.", "values": {"formation_energy_eV_per_atom": -2.577, "energy_above_hull_meV_per_atom": 5, "cohesive_energy_eV_per_atom": 5.28, "band_gap_eV": 0.75, "gap_is_direct": true, "least_direct_gap_eV": 0.75, "density_g_per_cm3": 3.58, "volume_Å3_per_atom": 15.61, "magnetic_order": "ferromagnetic", "kind_of_order_is_decided_in_this_method": false, "net_moment_μB_per_formula_unit": 7.0, "dimensions_of_bonding": 3, "is_polar": false, "nearest_neighbours_Å": {"P–O": 1.48, "Eu–O": 2.54, "Rb–O": 2.87}, "neighbours": {"Rb": "10 O at 2.87 to 3.41 Å", "Eu": "8 O (4 at 2.54 and 4 at 2.70 Å) [EuO₈ triangular dodecahedron]", "P": "4 O (1 at 1.48, 1 at 1.49 and 2 at 1.62 Å)", "O1": "2 P at 1.62 Å (129° apart) and 1 Rb at 3.07 Å", "O2": "1 P at 1.48 Å, 1 Eu at 2.70 Å and 2 Rb at 2.87 and 3.41 Å", "O3": "1 P at 1.49 Å, 1 Eu at 2.54 Å and 2 Rb at 2.96 and 3.04 Å"}, "shortest_distances_of_other_pairs_Å": {"Rb–Rb": 3.56, "Rb–P": 3.66, "Rb–Eu": 3.88}, "lowest_mixture_of_other_formulas": [{"formula": "RbPO3", "space_group": "P2_1/c", "share_of_atoms": 0.461, "formation_energy_eV_per_atom": -2.446, "structure_is_from": "the Materials Project"}, {"formula": "Eu2P3O10", "space_group": "Cm", "share_of_atoms": 0.296, "formation_energy_eV_per_atom": -2.863, "structure_is_by_analogy": true}, {"formula": "RbEuP4O12", "space_group": "P2_1/c", "share_of_atoms": 0.237, "formation_energy_eV_per_atom": -2.564, "structure_is_from": "the Materials Project"}, {"formula": "P", "share_of_atoms": 0.007}], "energy_above_that_mixture_meV_per_atom": 5}, "structure": {"cell": {"a": 7.593, "c": 10.288}, "sites": [["Rb", "4e", 0, 0, 0.1729], ["Eu", "2c", 0, 0.5, 0.25], ["P", "8g", 0.158, 0.2135, 0.5306], ["O", "8g", 0.0488, 0.8096, 0.5662], ["O", "8g", 0.1237, 0.6861, 0.0462], ["O", "8g", 0.1853, 0.7474, 0.3442]], "relaxed_in": "r²SCAN", "before_relaxation": {"source": "a guess, made by putting other elements into another crystal's structure, and relaxing or resizing it with learned potentials", "space_group": "I-4", "cell": {"a": 7.553, "c": 10.142}, "sites": [["Rb", "4e", 0, 0, 0.1736], ["Eu", "2c", 0, 0.5, 0.25], ["P", "8g", 0.1586, 0.2127, 0.5289], ["O", "8g", 0.0472, 0.8102, 0.5681], ["O", "8g", 0.1245, 0.6842, 0.05], ["O", "8g", 0.185, 0.7428, 0.3457]]}}, "notes_on_the_results": {"notes": ["DFT reaches this structure both by itself and after a learned potential has taken the relaxation's first steps. No distortion of lower symmetry was looked for, except any that an order of spins or orbitals brings, so the crystal may be unstable against one.", "Through its 8 O, Eu shares corners with 8 P. Through its 4 O, P shares corners with 2 Eu and 2 P (P–O–P 129°). That count leaves out Rb.", "The relaxed crystal is itself among the listed phases, one built by analogy with a form of Rb₂SrP₄O₁₂.", "The magnetic order is undecided, since the lowest states are too close to rank with confidence. The spins lie 7.4 Å or more apart and hardly couple, so they would be paramagnetic at all but the lowest temperatures.", "The band gap is direct, at Γ. Both edges of the gap belong to the majority spin. r²SCAN puts europium's filled 4f states too high, so the real gap may be much wider than r²SCAN's."]}, "run_times": {"relaxation_and_ground_state": ["The learned potential PET-OMat, first guess at the structure, which DFT may not use (19 atoms): 11 s on 4 vCPUs (AMD EPYC).", "r²SCAN single point, 3 runs (19 atoms, spin-polarised): from 27 s (3×3×3 k-mesh) to 38 s (4×4×4 k-mesh, light settings) on 4 vCPUs (Intel Xeon), summing to 92 s.", "r²SCAN single point, 6 runs (spin-polarised): from 9 s (19 atoms, 128 k-points) to 31 s (38 atoms, 64 k-points) on 16 vCPUs, summing to 97 s.", "r²SCAN relaxation, 2 runs (19 atoms, spin-polarised): 11 s (3×3×3 k-mesh, 6 steps) and 53 s (4×4×4 k-mesh, 7 steps) on 16 vCPUs.", "r²SCAN single point with band energies, 2 runs (19 atoms, 128 k-points, spin-polarised): 26 s (bands at 3 k-points) and 65 s (bands at 75 k-points) on 16 vCPUs (Intel Xeon).", "Together these used 74 vCPU-minutes."]}}